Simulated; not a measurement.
{"formula": "Cu3Au", "space_group": "Pm-3m", "property": "sound speeds, the Debye temperature, and rough estimates of the thermal conductivity", "method": {"name": "Christoffel's equation for sound, starting from the crystal as relaxed in optB86b-vdW", "program": "VASP 6.6.1", "run_in": "optB86b-vdW", "by_quantity": ["Debye temperature, longitudinal speed of sound, transverse speed of sound: optB86b-vdW, from the elastic constants"], "in_general": "The elastic constants, from strained cells in the ground state's own method, give the speeds and the Debye temperature. Cahill's model gives the conductivity of a glass, and Slack's formula a rough one for the crystal, with no scattering calculated and the anharmonicity guessed from Poisson's ratio. In our test on 51 measured crystals, with r²SCAN's elastic constants, Slack's was typically off by a factor of 2.6, either way. The ground state's own program gives the stresses. Our own scripts fit the elastic constants to them, and apply the published formulas."}, "values": {"longitudinal_sound_speed_of_a_polycrystal_in_km/s": 4.23, "shear_sound_speed_of_a_polycrystal_in_km/s": 2.0, "Debye_mean_of_the_sound_speeds_in_km/s": 2.23, "highest_sound_speed_in_any_direction_in_km/s": 4.49, "lowest_sound_speed_in_any_direction_in_km/s": 1.53, "acoustic_impedance_of_a_polycrystal_in_MRayl": 51.5, "Debye_temperature_from_the_elastic_constants_in_K": 280, "least_lattice_thermal_conductivity_at_300_K_by_Cahill's_model_in_W/(m_K)": 0.76, "lattice_thermal_conductivity_at_300_K_by_Slack's_formula_in_W/(m_K)": null}, "structure": {"cell": {"a": 3.751}, "sites": [["Cu", "3c", 0, 0.5, 0.5], ["Au", "1a", 0, 0, 0]], "relaxed_in": "optB86b-vdW", "starting_structure": "a measured one from the Crystallography Open Database"}, "notes_on_the_results": {"notes": ["Sound, from the elastic constants by VASP's optB86b-vdW: in a polycrystal 4.23 km/s lengthwise and 2.00 in shear, from a bulk modulus of 153 GPa, a shear modulus of 48.8 GPa and a density of 12.20 g/cm³. Its acoustic impedance is 51.5 MRayl.", "The three waves' speeds in km/s are 3.96, 2.39 and 2.39 along a. Over all directions they range from 1.53 to 4.49.", "Debye temperature: 280 K, from a mean speed of 2.23 km/s, which is over the single crystal's directions and weights the slowest waves most.", "Cahill's model gives 0.76 W/(m K) at 300 K for the conductivity that its lattice would have as a glass, which is roughly the least that it could have.", "In optB86b-vdW it is a metal, whose electrons carry and scatter heat, so Slack's estimate is left out."]}, "run_times": {"this_calculation": ["The learned potential PET-OMat, finite-difference Hessian to precondition DFT's relaxation, 2 runs (4 atoms): 1 s each on 4 vCPUs (AMD EPYC).", "VASP, optB86b-vdW relaxation in a fixed cell for the elastic constants, 2 runs (4 atoms, 20×20×20 k-mesh, 1 step): 4.8 to 5.5 min each on 16 vCPUs.", "Together these used 2.7 vCPU-hours."]}}